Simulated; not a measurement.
{"formula": "SrGa2GeO6", "space_group": "C2/c", "property": "spin–orbit splittings at the band edges", "method": {"name": "r²SCAN with spin–orbit coupling", "program": "dft", "known_error": "In our tests on 11 semiconductors with no atom heavier than tellurium, r²SCAN's split-off energies were typically 5% under the measured ones (in Carrier and Wei, arXiv:cond-mat/0403409), while its gaps are usually too narrow, and its spin splittings have had only one test against measurement (Sakano et al., arXiv:1205.3005)."}, "notes": ["The bands, and so the gap, were made self-consistent with spin–orbit coupling, with no atom moved.", "The crystal has an inversion, which with time reversal keeps every level twofold, so no band's spins are split.", "Coordinates of k are in the reciprocal axes of the conventional cell.", "The remaining notes are on the crystal's structure and ground state.", "The gap in r²SCAN is typically 20 to 30% too narrow, by our tests."], "values": {"r²SCAN_gap_without_the_coupling_eV": 3.13, "r²SCAN_gap_with_the_coupling_eV": 3.13, "valence_top_at": "zone-boundary point k = (1, 0, 0)", "conduction_bottom_at": "Γ", "valence_spin_splitting_meV": 0, "valence_spin_splitting_coefficient_α_eV_Å": 0, "conduction_spin_splitting_meV": 0, "conduction_spin_splitting_coefficient_α_eV_Å": 0}, "structure": {"cell": {"a": 11.063, "b": 9.209, "c": 6.373, "beta": 119.35}, "sites": [["Sr", "4e", 0, 0.1897, 0.25], ["Ga", "8f", 0.2007, 0.4432, 0.1574], ["Ge", "4e", 0, 0.8164, 0.25], ["O", "8f", 0.1065, 0.0767, 0.6799], ["O", "8f", 0.1064, 0.2736, 0.0155], ["O", "8f", 0.1655, 0.4298, 0.4138]], "relaxed_in": "r²SCAN", "starting_structure": "a calculated one from the Alexandria database"}, "ground_state": {"method": "r²SCAN", "program": "dft", "energy_above_hull_meV_per_atom": 84, "magnetic_order": "none"}, "notes_on_the_results": {"notes": ["Without the coupling, neither edge is a threefold level that lies clear of the other bands, so no split-off energy is given."]}, "run_times": {"this_property": ["r²SCAN+SOC single point with band energies (20 atoms, 32 k-points, with a search for the band edges over many further k-points): 18 s on 16 vCPUs (AMD EPYC)."]}}